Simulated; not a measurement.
{"formula": "CaC6", "space_group": "R-3m", "property": "optical response and colour of a metal", "method": {"name": "r²SCAN", "program": "dft", "known_error": "In our tests on 21 metals, its reflectance near 633 nm missed the measured one by 4 percentage points in the median, but by 19 to 28 in copper, TiN and AuAl₂, and in an earlier test by 38 in VN."}, "notes": ["The spectrum is that of independent particles, without local fields or spin–orbit coupling. The free electrons' damping isn't calculated, but taken as 0.1 eV. The transitions between bands are smeared by 0.1 eV, and their lifetimes, which would smooth peaks and dips, are left out.", "A reflectance is a flat surface's at normal incidence, and the colour is that of its mirror reflection in daylight. They and ε are means over polarisations. The film is free-standing and has that mean ε, and the sunlight is AM1.5G. The sphere is far smaller than the wavelength, and a value for a range is a mean over photon energy.", "The lowest plasmon is taken as the first energy at which ε₁ rises through zero with an ε₂ under 2, or under 5 if that zero is sharp. The strongest peak of energy loss can lie far higher."], "values": {"unscreened_plasma_energy_of_free_electrons_eV": 6.05, "least_unscreened_plasma_energy_over_polarisations_eV": 3.38, "polarisation_of_plasmon_and_onset": "across c", "lowest_plasmon_eV": 3.81, "interband_onset_eV": null, "width_of_clear_window_above_plasmon_eV": 0.0, "reflectance_percent": {"450 nm": 60, "550 nm": 64, "633 nm": 72, "650 nm": 73}, "permittivity_at_633_nm": {"ε1": -7.8, "ε2": 2.4}, "interband_ε2": {"0.5 eV": 29, "0.75 eV": 6.8, "1 eV": 3.9, "1.25 eV": 2.8, "1.5 eV": 3.1, "2 eV": 1.8, "3 eV": 1.4, "5 eV": 2.0}, "plasmonic_quality_−ε1/ε2_at_633_nm": 3.3, "colour_CIELAB": {"L*": 85, "a*": 3, "b*": 5, "C*": 6}, "sunlight_absorbed_by_an_opaque_piece_percent": 29, "daylight_through_a_10_nm_film_percent": 76, "width_of_hyperbolic_range_eV": 0.94, "absorption_of_a_small_sphere_in_water_um2_per_um3": {"400 to 700 nm": 68, "700 to 1350 nm": 7.5}, "mean_interband_ε2_from_800_to_2500_nm": 6.4}, "structure": {"cell": {"a": 4.329, "c": 13.372}, "sites": [["Ca", "3a", 0, 0, 0], ["C", "18g", 0.3332, 0, 0.5]], "relaxed_in": "r²SCAN", "starting_structure": "a calculated one from the Materials Cloud three-dimensional crystals database, as copied in the data set Massive Atomic Diversity"}, "ground_state": {"method": "r²SCAN", "program": "dft", "energy_above_hull_meV_per_atom": 37, "magnetic_order": "none"}, "notes_on_the_results": {"notes": ["The free electrons' plasma energy is 6.05 eV (7.0 across c and 3.4 along c). The plasmon is given for light polarised across c, where the crystal conducts best. With the transitions between bands, the lowest plasmon lies at 3.81 eV, where that polarisation's ε₁ rises through zero and ε₂, with the free electrons' part, is 1.3. By axis, the lowest plasmons are: 3.81 eV across c and none under 8 eV (a zero at 1.26 eV is too damped) along c.", "Up to 8 eV, the mean ε₂ of the transitions between bands has a local peak of 2.2 at 3.9 eV. For light polarised across c, the ε₂ of the transitions between bands is already over 1 at 0.3 eV, the lowest energy that is looked at, so no onset is given. But it falls under 1 higher up. Counting only energies below 5 eV, it stays there longest from 2.21 eV, and that stretch ends at 3.29 eV. It is over 1 at the plasmon, so no clear window, in which it would stay under 1, opens there.", "At 633 nm, by axis, ε is −11 + 1.9i across c and −0.82 + 3.4i along c. Depending on the polarisation, it reflects 91% across c and 32% along c, a contrast of 59 points.", "Between 0.5 and 5 eV, a small sphere of it in water absorbs with its most prominent peak at 2.77 eV, where its cross-section for each volume is 232 μm² per μm³ and ε is −3.5 + 0.87i for the polarisation that absorbs most. The sphere's plasmon needs ε₁ near −3.5 and a small ε₂.", "From 2.36 eV to 3.30 eV the crystal is hyperbolic: ε₁ is negative for one polarisation and positive for another, and in both larger in size than ε₂. The loss matters least at 2.56 eV, where ε is −5.0 + 0.87i across c and 2.9 + 1.3i along c. Its lower end is set by the positive ε₁, where ε is 1.4 + 1.4i along c. Its upper end is set by the negative ε₁, where ε is −1.1 + 1.2i across c."]}, "run_times": {"this_property": ["r²SCAN single point with independent-particle optics (7 atoms, 800 k-points, 30 empty bands): 67 s on 4 vCPUs (AMD EPYC)."]}}